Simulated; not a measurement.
{"formula": "Sr2CuGaO3S", "space_group": "P4/nmm", "property": "point defect", "of": {"defect": "Mg on Cu's site"}, "method": {"name": "r²SCAN supercell at one k-point, searched from several starting structures in PBEsol, corrected for its size, and set against HSE06's band edges", "program": "VASP 6.6.1, with our DFT code for the band edges and the permittivity, and pydefect 0.10.1 for the correction"}, "notes": ["Charges from +1 to −1 were calculated, in a supercell of 128 atoms whose images lie 10.9 Å apart. There, at one mean-value k-point, away from Γ, VASP relaxed ten defect structures with PBEsol, and then, with r²SCAN, the best at each charge that the defect held. A relaxation stops, often at its first step in the second functional, once it is predicted to gain under 4 meV more in the first or 8 meV in the second, and that gain is counted. One that runs out of steps may have up to 50 meV left. The size correction (after Kumagai and Oba) uses a static permittivity of 13.2 to 16.0 by axis.", "O₂ is taken as no richer than at 1000 K and 1 bar, and all else is at 0 K.", "Only the nearest neighbours are listed, so longer bonds may be left out.", "The remaining notes are on the crystal's structure and ground state.", "r²SCAN puts Cu's and Ag's filled d levels too high, so such a compound's gap is typically 0.8 to 1.5 eV too narrow, and can close."], "caution": "Some of these results are doubtful; see the notes after them.", "structure": {"origin_choice": 2, "cell": {"a": 3.858, "c": 15.749}, "sites": [["Sr", "2c", 0.25, 0.25, 0.1843], ["Sr", "2c", 0.25, 0.25, 0.4133], ["Cu", "2a", 0.75, 0.25, 0], ["Ga", "2c", 0.25, 0.25, 0.6884], ["O", "2c", 0.25, 0.25, 0.5693], ["O", "4f", 0.75, 0.25, 0.2884], ["S", "2c", 0.25, 0.25, 0.9099]], "relaxed_in": "r²SCAN", "starting_structure": "a calculated one from the Materials Project"}, "values": {"host_band_gap_eV": 2.06, "stable_charges": [1, 0], "transition_levels": [{"charges": "+1/0", "above_valence_band_eV": 2.04, "below_conduction_band_eV": 0.02, "kind": "shallow donor"}], "formation_energy_with_fermi_level_at_valence_band_top_eV": {"+1": 1.24, "0": 3.28}, "formation_energy_with_fermi_level_in_mid_gap_eV": 2.27, "growth_for_these_energies": {"favours_the_defect": "most", "chemical_potentials_from_elements_at_0_K_eV": {"Mg": -3.54, "Cu": 0.0}, "in_equilibrium_with": ["the phases into which the crystal would decompose, in its place", "elemental Cu", "solid SrS from the Materials Project", "solid SrSO₄ from the Materials Project", "solid MgO from the Materials Project"]}}, "ground_state": {"method": "r²SCAN", "program": "our DFT code", "energy_above_hull_meV_per_atom": 15, "magnetic_order": "none"}, "notes_on_the_results": {"notes": ["Aligned by the mean electrostatic potential, HSE06's valence-band top lies 0.69 eV below r²SCAN's, and its conduction-band bottom 0.18 eV above r²SCAN's, whose gap is 1.19 eV with the supercell's settings. Unless it is said below, a deep level stays put while those edges move, so its depth changes by that edge's shift.", "The level (+1/0) is shallow: no deeper state of its electron was found by a search that began in PBEsol, and a hydrogen-like model with a calculated band mass of 0.31 free-electron masses binds it by roughly 0.019 eV.", "At a charge of +1, it has 4 S at 2.39 Å and 4 Cu at 2.83 Å, where Cu had 4 S at 2.39 Å and 4 Cu at 2.73 Å.", "These energies put the crystal 15 meV per atom above its competing phases of other formulas, which is within the functional's error, so it is taken as level with them, which narrows the chemical potentials' range or fixes them.", "At a charge of −1 the extra electrons spread widely from each of the search's usual starting structures that settled in PBEsol, whose conduction band lies too low. So four distorted starting structures were relaxed again at a k-point where that band lies 1.00 eV higher. None gave a settled structure with those electrons localised in the gap. A DX centre isn't ruled out."], "on_the_method": {"known_error": "Twenty donors' levels were 0.15 eV from measured ones on average, but the seven deeper than 0.1 eV were 0.4 off and the worst 1.4; formation energies were 0.5 eV off for Schottky and Frenkel pairs, nearly all in halides, and a like calculation of neutral oxygen vacancies was 0.8 eV off."}}, "run_times": {"this_property": ["Our DFT code, r²SCAN single point (16 atoms, 36 k-points): 10 s on 4 vCPUs (AMD EPYC).", "Our DFT code, HSE06 single point (16 atoms, 98 k-points): 77 s on 16 vCPUs (AMD EPYC).", "Our DFT code, r²SCAN single point with band energies (16 atoms, 98 k-points, bands at 4 k-points): 14 s on 4 vCPUs (AMD EPYC).", "Our DFT code, r²SCAN DFPT Γ-point phonons, permittivity and Born charges with their ground state (16 atoms, 98 k-points, further k-points of its own for the field's response): 64 s on 16 vCPUs (AMD EPYC).", "pydefect, finite-size charge corrections, 10 runs: 2 to 4 s each on 4 vCPUs, summing to 32 s.", "Its runs, timed or not, include those on the perfect crystal, and any on an element, but not those behind its hull of competing phases."]}}